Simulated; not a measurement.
{"formula": "Co3Ru", "space_group": "P-6m2", "property": "lattice thermal conductivity", "of": {"temperature_K": 600}, "method": {"name": "the phonons' Boltzmann equation with three-phonon, four-phonon and isotope scattering but none by electrons or spins, and wave-like tunnelling between branches, on forces from r²SCAN", "program": "The DFT code, phono3py 4.13 and FourPhonon 1.3, with our own scripts for the force constants", "known_error": "In our test on six metals, against the lattice's part in published calculations that have the electrons' scattering, three came within 15% and three were about 2 to 4 times too high, and four carbides and nitrides that we checked for their high values were 4 to 9 times too high."}, "notes": ["The conductivity is the ordered model's. Scattering by disorder is left out, so the disordered alloy's may be several times lower, above all where it mixes unlike masses.", "The conductivity is a mean over directions, for the perfect lattice as it is at 0 K, whether or not that survives to this temperature.", "The force constants were fitted to the forces in 78 randomly displaced supercells, without the long-range forces of Born charges, which need a gap.", "The forces are those of the antiferromagnetic state that was calculated, at 0 K. Heat that the spins carry is left out, and so is their scattering of phonons. That scattering would lower the lattice's part, above all where the spins are disordered.", "In r²SCAN the crystal has no gap, or one of under 0.1 eV. Heat that electrons carry, which is most of a good metal's, is left out, and so is their scattering of phonons. In our test, InAs, InSb and black phosphorus, whose calculated gaps are under 0.1 eV, came within 13% of their measured conductivities. Cu, TiC and θ-TaN came within 15% of the lattice's part in published calculations that have that scattering, but W was 4 times as high. Al was about 2 to 3.5 times as high as published even without it. TiN, HfN, TaC and NbC, which were checked for their high values, were 4 to 9 times as high as published lattice parts.", "The strongest bonds set the cubic forces' share, which says little of a loosely held atom.", "The carriers' medians are weighted by the heat that each mode carries, and that of the free path needn't be the product of the other two. These medians follow whichever modes still carry the heat, so more scattering can raise them.", "Branches are counted from the lowest at each wavevector.", "The phonons' mesh has 3,703 wavevectors, and a listed mode's share of the heat is that of all its equivalent wavevectors together. The modes nearest Γ also stand for the longer waves that the mesh misses, so their shares, and those of the lowest frequencies, depend on the mesh. The four-phonon rates are sampled at random, so the lifetime and share of a mode that is scattered mostly that way can be far off.", "Tunnelling between branches is in the conductivity, and is left out of the shares of the heat and of the medians. Tunnelling isn't calculated again for any figure in grains, with one isotope or without four-phonon scattering.", "The grains' walls are taken to scatter every phonon.", "The heat capacity and the diffusivity too are the vibrations' alone.", "The supercells' electrons are smeared by 0.2 eV, which weakens any anomaly that comes from the Fermi surface.", "Wavevectors q are in the reciprocal axes of the conventional cell.", "The remaining notes are on the crystal's structure and ground state.", "r²SCAN puts the magnetic metals Cr, Fe and Co too low in energy beside many of their compounds, so one that has been made can seem unstable, most of all where that element is among its competing phases.", "r²SCAN can give a metal moments that are too large, or that the real one lacks, and can choose the wrong order."], "caution": "The crystal's structure or ground state is in some doubt; see the notes after the results.", "values": {"conductivity_W_per_m_K": 3.9, "conductivity_by_axis_W_per_m_K": {"a": 4.2, "b": 4.2, "c": 3.1}, "isotopically_pure_conductivity_W_per_m_K": 3.9, "conductivity_in_100_nm_grains_W_per_m_K": 3.5, "lattice_thermal_diffusivity_mm2_per_s": 1.1, "isochoric_heat_capacity_MJ_per_m3_K": 3.52, "heat_carriers": {"median_free_path_nm": 4.2, "median_speed_km_per_s": 2.3, "median_lifetime_ps": 1.7, "percent_of_heat_capacity_that_carries_half_the_heat": 6.6}, "frequency_below_which_heat_is_carried_cm-1": {"50%": 136, "90%": 197}, "percent_of_heat_by_frequency_cm-1": {"0 to 25": 5, "25 to 50": 11, "50 to 75": 10, "75 to 100": 9, "100 to 125": 10, "125 to 150": 12, "150 to 175": 17, "175 to 200": 17, "200 to 225": 5, "over 225": 3}, "percent_of_heat_by_branch": {"1": 12, "2": 18, "3": 17, "4": 8, "5": 8, "6": 8, "7 to 12": 27}, "modes_that_carry_the_most_heat": [{"branch": 3, "at": "q = (1/23, 0, 0)", "equivalent_wavevectors": 6, "frequency_cm-1": 40, "speed_km_per_s": 6.0, "lifetime_ps": 11, "percent_of_heat": 3.0}, {"branch": 3, "at": "q = (1/23, 0, 1/7)", "equivalent_wavevectors": 12, "frequency_cm-1": 53, "speed_km_per_s": 5.9, "lifetime_ps": 6.3, "percent_of_heat": 2.8}, {"branch": 2, "at": "q = (1/23, 0, 1/7)", "equivalent_wavevectors": 12, "frequency_cm-1": 30, "speed_km_per_s": 3.4, "lifetime_ps": 14, "percent_of_heat": 2.0}, {"branch": 3, "at": "q = (0, 0, 1/7)", "equivalent_wavevectors": 2, "frequency_cm-1": 39, "speed_km_per_s": 6.5, "lifetime_ps": 15, "percent_of_heat": 1.6}, {"branch": 2, "at": "q = (1/23, 0, 0)", "equivalent_wavevectors": 6, "frequency_cm-1": 19, "speed_km_per_s": 3.0, "lifetime_ps": 21, "percent_of_heat": 1.4}, {"branch": 1, "at": "q = (1/23, 0, 1/7)", "equivalent_wavevectors": 12, "frequency_cm-1": 24, "speed_km_per_s": 2.9, "lifetime_ps": 12, "percent_of_heat": 1.3}, {"branch": 3, "at": "q = (1/23, 1/23, 1/7)", "equivalent_wavevectors": 12, "frequency_cm-1": 75, "speed_km_per_s": 5.3, "lifetime_ps": 3.2, "percent_of_heat": 0.9}, {"branch": 1, "at": "q = (1/23, 0, 0)", "equivalent_wavevectors": 6, "frequency_cm-1": 16, "speed_km_per_s": 2.6, "lifetime_ps": 18, "percent_of_heat": 0.9}], "heat_capacity_weighted_anharmonic_linewidth_percent_of_frequency": 3.4, "cubic_forces_at_classical_thermal_displacements_percent_of_harmonic": 24, "four_phonon_percent_of_heat_carrying_phonons_scattering": 22, "tunnelling_percent_of_conductivity": 7}, "structure": {"cell": {"a": 2.574, "c": 8.062}, "sites": [["Co", "1a", 0, 0, 0], ["Co", "2h", "1/3", "2/3", 0.2428], ["Ru", "1b", 0, 0, 0.5]], "relaxed_in": "r²SCAN", "starting_structure": "an ordered model of a disordered alloy, made by putting other elements into a structure from the Materials Project or the Crystallography Open Database and relaxing it with the learned potential PET-OMat"}, "ground_state": {"method": "r²SCAN", "program": "dft", "energy_above_hull_meV_per_atom": 150, "magnetic_order": "antiferromagnetic"}, "notes_on_the_results": {"notes": ["The conductivity would be 36% higher without four-phonon scattering, and 5% lower in the relaxation-time approximation.", "Our own correction for the longest sound waves, which phono3py's mesh samples poorly, gives 5% of the conductivity.", "A separate calculation of its harmonic spectrum, by frozen waves, found no imaginary mode at its own wavevectors.", "The remaining notes are on the crystal's structure and ground state.", "Another structure of this formula, one built by analogy with a form of RuIr₃, in space group I4/mmm, lies 11 meV per atom below the crystal."]}, "run_times": {"this_property": ["Drawing of randomly displaced supercells: 1 s on 4 vCPUs (Intel Xeon).", "r²SCAN single point, 82 runs (spin-polarised): from 51 s (24 atoms, 72 k-points) to 3.6 min (40 atoms, 120 k-points) on 16 vCPUs (AMD EPYC), summing to 3.5 h.", "phono3py and FourPhonon, phonon Boltzmann transport with three-phonon scattering and randomly sampled four-phonon processes, after a fit of force constants to given forces (4 atoms, 3,703 three-phonon q-points): 3.1 min on 16 vCPUs (Intel Xeon).", "Together these used 57 vCPU-hours."]}}